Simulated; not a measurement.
{"molecule": "TiClBr2", "what": "The cross section and rate for the ionisation of dibromochlorotitanium by electrons, with its polarisability, in the gas", "formula": "Br2ClTi", "about": "Each species is calculated as one molecule in vacuum, in its lowest form found. Molecules are chosen to fill series, and some have never been made.", "series": ["The ions of MClBr2, in the gas", "The ions of TiBr2X, in the gas", "The ions of TiClX2, in the gas", "The ions of TiClₙBr2, in the gas", "The ions of TiCl₃₋ₙBrₙ, in the gas", "The ions of TiClBrₙ, in the gas"], "method": {"structure": "The lowest form found of the neutral, a doublet, from starts that the learned potential OrbMol-v2 proposed. It was relaxed in ωB97X-D3(BJ), in PySCF.", "cross_section": "The binary-encounter-Bethe (BEB) model of Kim and Rudd (Phys. Rev. A 50, 3954), a formula with no fitted constant, on the binding and kinetic energies of Hartree–Fock orbitals from PySCF 2.15.1. Those are in def2-TZVP. The level with the largest share (45%) of the orbital that ωB97X-D3(BJ)'s ion lacks is moved to ωB97M-V's vertical ionisation energy, as is any that lies above that, and the others keep Hartree–Fock's energies, which are often too deep. The rates depend strongly on those levels, so they're rougher than the peak. It's the total over all the ions that a collision gives, but leaves out excitation followed by autoionisation. Orbitals of like energies are listed together. Atoms beyond Ne have that basis uncontracted, and SBKJC core potentials, after Huo and Kim (Chem. Phys. Lett. 319, 576). Ionisation from those cores is left out.", "on_G₀W₀'s_levels": "The same sum, on ωB97X-D3(BJ)'s orbitals in that basis, with their binding energies from PySCF's G₀W₀ (density-fitted, by analytic continuation), and with no level moved. Each estimates a band of the photoelectron spectrum, without spin–orbit coupling, though beyond about 20 eV a real band often breaks up into satellites. Levels that DFT puts deeper than 40 eV only keep DFT's energies, and are marked so. A level's make-up is Löwdin's, in the free atoms' orbitals. Each spin has levels of its own, which only roughly stand for the ion's multiplets.", "dipole_and_polarisability": "ωB97M-V without its VV10 term, in PySCF, with all electrons in x2c-TZVPPall and diffuse functions. The polarisability is the electronic part alone, from the dipole in small static fields."}, "checks_against_measurements": ["On 1 measured peak cross section of a transition metal's compound, BEB on Hartree–Fock's levels is off by 0.30 Å² (2.0%), but that is too few to judge. BEB on G₀W₀'s levels is off by 9.7%.", "The rates, and the cross sections away from the peak, aren't checked.", "On 23 measured first photoelectron bands of transition metals' compounds (mostly closed shells), G₀W₀ is off by a mean of 0.25 eV (2.6%) and at most 0.7 eV, which passes the limit of 5% that was set beforehand. Their deeper levels aren't checked.", "On 16 measured polarisabilities (of hydrides, halides, three metallocenes and OsO4), ωB97M-V is off by a mean of 0.31 Å³ (3.6%), which passes the limit of 6% that was set beforehand, as do its trends. It had no case like this one, so this counts as unchecked."], "doubts": ["Some of these results are doubtful; see the notes after them."], "vertical_ionisation_energy_eV": {"ωB97M-V": 9.27, "PBE0-D3(BJ)": 9.0, "r²SCAN-D4": 8.64, "B2GP-PLYP-D3(BJ)": 8.61, "CCSD(T)": 8.81}, "Hartree–Fock_orbitals_[binding_eV,kinetic_eV,electrons]": [[11.6, 18.8, 2], [12.1, 18.0, 4], [12.3, 17.7, 2], [12.9, 40.4, 1, "moved to the ionisation energy"], [13.0, 23.2, 2], [13.4, 23.6, 5], [14.0, 40.7, 1], [14.7, 25.8, 1], [15.9, 75.9, 1], [28.1, 14.4, 4], [29.6, 15.9, 2], [50.9, 66.4, 1], [52.4, 65.5, 2], [54.3, 66.0, 3], [82.4, 37.3, 1], [84.4, 37.3, 1]], "BEB_cross_section_Å²": {"10 eV": 0.0495, "12 eV": 0.241, "15 eV": 2.23, "20 eV": 5.91, "30 eV": 10.2, "50 eV": 13.3, "70 eV": 13.7, "100 eV": 13.0, "200 eV": 10.0, "500 eV": 5.77, "1000 eV": 3.47}, "its_peak": {"eV": 67, "Å²": 13.7}, "BEB_rate_coefficient_for_Maxwellian_electrons_m³_per_s": {"kT = 2 eV": {"value": 3.1e-16, "with_the_methods'_highest_and_lowest_ionisation_energies": [3.1e-16, 3.5e-16]}, "kT = 3 eV": {"value": 2.9e-15, "with_the_methods'_highest_and_lowest_ionisation_energies": [2.9e-15, 3.1e-15]}, "kT = 5 eV": {"value": 2e-14, "with_the_methods'_highest_and_lowest_ionisation_energies": [2e-14, 2.1e-14]}, "kT = 10 eV": {"value": 1e-13, "with_the_methods'_highest_and_lowest_ionisation_energies": [1e-13, 1e-13]}}, "on_G₀W₀'s_levels": {"G₀W₀_levels_[binding_eV,kinetic_eV,electrons,make-up]": [[9.6, 88.1, 1, "73% Ti 3d"], [11.0, 19.3, 2, "89% Br 4p"], [11.5, 18.2, 1, "95% Br 4p"], [11.5, 19.5, 4, "89% Br 4p"], [11.7, 18.4, 1, "89% Br 4p"], [12.2, 23.4, 2, "66% Br 4p, 31% Cl 3p"], [12.5, 24.4, 2, "90% Cl 3p"], [12.6, 26.6, 1, "72% Br 4p"], [12.6, 28.5, 2, "50% Cl 3p, 28% Br 4p"], [12.7, 32.8, 1, "59% Br 4p"], [13.6, 27.1, 1, "73% Cl 3p"], [13.6, 33.9, 1, "62% Cl 3p"], [24.1, 14.8, 4, "90% Br 4s"], [24.8, 15.9, 2, "86% Cl 3s"], [45.3, 65.2, 2, "100% Ti 3p", "DFT's"], [46.4, 65.1, 4, "99% Ti 3p", "DFT's"], [71.3, 36.9, 2, "99% Ti 3s", "DFT's"]], "BEB_cross_section_Å²": {"10 eV": 0.0139, "12 eV": 0.373, "15 eV": 2.94, "20 eV": 6.87, "30 eV": 11.5, "50 eV": 14.8, "70 eV": 15.1, "100 eV": 14.4, "200 eV": 11.0, "500 eV": 6.3, "1000 eV": 3.78}, "its_peak": {"eV": 66, "Å²": 15.2}, "BEB_rate_coefficient_for_Maxwellian_electrons_m³_per_s": {"kT = 2 eV": 3.8e-16, "kT = 3 eV": 3.5e-15, "kT = 5 eV": 2.3e-14, "kT = 10 eV": 1.2e-13}, "agreement": "Its first level, at 9.59 eV, is 3% above ωB97M-V's vertical ionisation energy without its spin–orbit shift. Its peak is 11% above that on Hartree–Fock's levels, and its rate at kT = 3 eV is 22% above theirs."}, "in_ωB97M-V": {"dipole_moment_D": 0.03, "mean_polarisability_Å³": 13.8}, "atoms_in_ωB97X-D3(BJ)_Å": "Ti 0.000 0.000 0.000; Cl 0.498 -2.126 0.115; Br -2.114 0.673 -0.729; Br 1.582 1.610 0.599", "notes_on_the_results": {"doubts": ["ωB97M-V is 0.46 eV from CCSD(T) for the vertical ionisation energy, so the main value is unsure.", "CCSD(T) is unsure, since its triples move it by 0.89 eV for the vertical ionisation energy."]}, "run_times": ["ωB97X-D3(BJ) relaxations of a neutral species, with its vibrations, and its single points in four functionals and with spin–orbit coupling, and its ions at that structure, its Hartree–Fock orbitals and its dipole in small fields, in PySCF (4 atoms): 1,096 s on 4 vCPUs (AMD EPYC).", "ωB97X-D3(BJ) single points of a neutral and its cation, with the neutral's Hartree–Fock orbitals and G0W0 levels, in PySCF (4 atoms): 199 s on 4 vCPUs (Intel Xeon)."]}